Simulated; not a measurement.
{"subject": "AlN with C on 2.78% of the Al sites (1.3×10²¹ cm⁻³)", "series": ["Dopants on 2.78% of the Al sites of AlN (1.3×10²¹ cm⁻³)", "C on Al in AlN"], "host": {"name": "AlN", "space_group": "P6_3mc", "conventional_vectors_ang": {"a": [3.107, 0.0, 0.0], "b": [-1.554, 2.691, 0.0], "c": [0.0, 0.0, 4.979]}, "about": "Its lattice was relaxed beforehand in our DFT code, with r²SCAN.", "conduction_edge_at": "Γ", "valence_edge_at": "Γ"}, "cell": {"about": "One neutral dopant in a periodic cell with the undoped lattice, so the dopants form an ordered array, all of them substitutional, with no pairs, clusters or compensating defects. It doesn't show whether so much can be dissolved, or how much of it would be active in a real sample. In particular, one neutral dopant can't form a negative DX centre by taking another's electron.", "formula": "Al35N36C", "nearest_dopants_apart_ang": 9.3, "vectors_ang": [[4.661, -8.072, 0.0], [-9.321, 0.0, 0.0], [0.0, 0.0, -9.958]]}, "structure": {"method": "r²SCAN in VASP 6.6.1 (our patched build), on a k-mesh of 3×3×3, through Γ, with our own optimiser. PBEsol first relaxed 6 starts with no symmetry in a cell of 72 atoms: the dopant on its site, with its neighbours moved out or in, with a bond broken in either of two ways, and shaken. r²SCAN then relaxed the lowest few there, each with the symmetry that it nearly had, and the best once more with no symmetry and a bond stretched. A form with less symmetry is taken only if it's lower by about 0.03 eV. In r²SCAN, a dopant whose valence differs from the replaced atom's began with a moment, and unless one is given lost it, or was lower without it. A hybrid's own relaxation, which wasn't run, might trap a carrier that this leaves free.", "site": "Al site, beside 4 N", "point_group": "m", "keeps_the_site's_symmetry": false, "dopant's_move_ang": 0.59, "bonds_ang": ["N 1.489", "N 1.502", "N 1.502", "N 2.724"], "moment_bohr_magnetons": 1.0, "the_replaced_atom's_bonds_ang": ["N 1.888", "N 1.888", "N 1.888", "N 1.900"], "atoms_near_the_dopant_ang": ["C 0.000 0.000 0.000", "N -0.357 -0.206 1.431", "N -0.390 1.283 -0.678", "N 0.916 -0.979 -0.678", "Al 2.623 -0.224 -0.175", "Al 1.118 2.384 -0.175", "N -2.241 -1.294 -0.850", "Al -0.445 1.551 2.262", "Al 1.121 -1.161 2.262", "Al 1.008 -1.131 -2.659", "Al -0.475 1.438 -2.659", "Al 1.010 -2.931 -0.189", "Al -2.033 2.340 -0.189", "Al -2.003 -1.156 2.113", "N 2.659 -0.255 1.710", "N 1.109 2.430 1.710", "N 2.659 1.535 -0.800", "N -0.526 -0.304 -3.310", "N 1.081 -2.950 1.694", "N -2.014 2.411 1.694", "Al -2.080 -1.201 -2.649", "Al -3.614 -0.312 -0.239", "Al -2.077 -2.974 -0.239", "Al 2.656 1.533 2.306", "N -3.587 -0.260 1.671", "N -2.019 -2.977 1.671", "N -0.495 -3.859 -0.805", "N -3.589 1.500 -0.805", "Al 2.633 1.520 -2.698", "N 2.590 -0.282 -3.271", "N 1.050 2.384 -3.271"], "other_forms": [{"energy_over_it_eV": 0.36, "site": "Al site, beside 4 N", "point_group": "3m", "keeps_the_site's_symmetry": true, "dopant's_move_ang": 0.36, "bonds_ang": ["N 1.526", "N 1.526", "N 1.526", "N 2.716"], "moment_bohr_magnetons": 1.0}, {"energy_over_it_eV": 1.22, "site": "Al site, beside 4 N", "point_group": "3m", "keeps_the_site's_symmetry": true, "dopant's_move_ang": 0.19, "bonds_ang": ["N 1.447", "N 1.915", "N 1.915", "N 1.915"], "moment_bohr_magnetons": 1.0}]}, "lattice_strain": {"method": "r²SCAN in VASP 6.6.1 (our patched build): the doped cell's stress, less the undoped cell's and corrected for the plane waves' cutoff and the forces left on its atoms, over the host's stiffness. This is the strain that would free the cell, to first order, averaged over the dopant's orientations. It includes the free carriers' own effect. The bands below are at the undoped lattice, and the gap's further change is the undoped host's under this strain, in r²SCAN.", "known_error": "Against measured lattices, for 17 dopants in Si, Ge, diamond, GaAs, GaSb and two oxides, the median error in the strain over the dopants' density was 0.25 Å³, or 9%, with every sign right, which passed our check. In those oxides, Nb's in SrTiO₃ was 1% too large, and Sn's in In₂O₃ 37% too small. It has no layered host.", "mean_linear_strain_percent": -0.266, "by_axis_percent": {"across c": -0.122, "along c": -0.554}, "linear_strain_over_the_dopants'_density_ang3": -2.0, "gap's_further_change_eV": 0.05}, "bands": {"method": "Each method is a self-consistent run in VASP 6.6.1 (our patched build) on the structure above, with a Gaussian smearing of 0.08 eV and no spin–orbit coupling. Our own script unfolds its orbitals by projecting them on the host's Bloch states. A doped cell's band edge is where most of the weight of the host's edge state has gone, so the dopant's own states may lie in the gap beyond it. Where the dopant splits degenerate states, an edge or valley is the mean of those that fold onto one k-point of the cell. Changes are from the same cell with no dopant, and an edge's own shift is against the mean potential at the cores of the host's atoms beyond the dopant's neighbours. A share on an atom is that of the weight within all the atoms' spheres. Carriers count as free where over half of their orbital (or 35%, if that gives a whole number of them) lies on the host's few states nearest the edge, or nearly all on its nearest dozen, and the edge itself holds some. Two filled orbitals that share one such state evenly count as one. The plane waves reach 430 eV, with the PAW files Al_GW, C_GW and N_GW. Levels are from the doped cell's valence edge, and their ranges are over the k-points that were run. The dopant's own are the states with over a quarter of their weight on it, within the energies that were looked at. For these levels, an edge that isn't well defined is taken as the undoped cell's, aligned by the potential at the cores, or, in a cell with no free carriers or partly filled band, as its lowest empty level, if that is higher.", "known_error": "Which of a dopant's carriers are bound, and its own levels, weren't checked against measurements, and one dopant in a cell can't be a mixture of charge states. Mo on 6.25% of In₂O₃'s In sites has no free electrons here in HSE06, though measured Mo-doped films have 2 to 5×10²⁰ cm⁻³. In our tests on F in ZnO and Al in Si, a cutoff of 620 eV with finer grids moved the meta-GGAs' change of gap, Fermi level and mass by at most 1%. For Al in 54 atoms of Si, a finer k-mesh moved HSE06's by 3%, 1% and under 1%. The array's shape matters. For 147 dopants in two shapes of cell, scaled to one concentration, r²SCAN's change of gap differed by a median of 0.012 eV (28% of it), and for one in ten by over 0.04 eV, or more than its own size.", "HSE06, a screened hybrid": {"k_mesh": "2×2×2, shifted off Γ", "spin": "It was started with a moment, and the array's moments are all parallel. An edge's level is the two spins' mean.", "outcome": "It gives no free carriers.", "moment_bohr_magnetons": {"cell": 1.0, "in_the_dopant's_sphere": 0.44, "in_its_neighbours'": 0.03}, "undoped_gap_eV": 5.582, "conduction_edge": {"note": "It isn't well defined, since the dopant spreads its weight over levels that lie well apart.", "split_in_the_minority_spin_between": [{"shift_eV": -0.26, "weight_percent": 32}, {"shift_eV": -0.043, "weight_percent": 56}]}, "valence_edge": {"shift_eV": 0.026, "weight_kept_percent": 84, "on_the_dopant_percent": 0.1, "minority_spin_over_majority_eV": 0.004}, "gap_between_the_cell's_filled_and_empty_bands_at_the_k_points_run_eV": 2.435, "impurity_bands_in_the_gap": [{"spin": "majority", "mean_eV": 0.84, "range_eV": [0.71, 0.92], "filled_percent": 100, "on_the_dopant_percent": 1, "on_its_neighbours_percent": 68, "can_hold_electrons": 1}, {"spin": "minority", "mean_eV": 0.91, "range_eV": [0.81, 0.97], "filled_percent": 100, "on_the_dopant_percent": 0, "on_its_neighbours_percent": 68, "can_hold_electrons": 1}, {"spin": "majority", "mean_eV": 2.8, "range_eV": [2.71, 2.86], "filled_percent": 100, "on_the_dopant_percent": 50, "on_its_neighbours_percent": 24, "can_hold_electrons": 1}, {"spin": "minority", "mean_eV": 5.45, "range_eV": [5.3, 5.52], "filled_percent": 0, "on_the_dopant_percent": 45, "on_its_neighbours_percent": 11, "can_hold_electrons": 1}], "dopant's_own_levels": [{"shell": "p", "lies": "in the gap", "spin": "majority", "mean_eV": 2.8, "range_eV": [2.71, 2.86], "filled_percent": 100, "on_the_dopant_percent": 50}, {"shell": "p", "lies": "in the gap", "spin": "minority", "mean_eV": 5.46, "range_eV": [5.37, 5.51], "filled_percent": 0, "on_the_dopant_percent": 45}], "energies_looked_at_eV": [-1.2, 8.0]}, "r²SCAN, a meta-GGA": {"k_mesh": "3×3×3, through Γ", "spin": "It was started with a moment, and the array's moments are all parallel. An edge's level is the two spins' mean.", "outcome": "It gives no free carriers.", "moment_bohr_magnetons": {"cell": 1.0, "in_the_dopant's_sphere": 0.46, "in_its_neighbours'": 0.02}, "undoped_gap_eV": 4.882, "gap_change_eV": -0.277, "conduction_edge": {"shift_eV": -0.241, "weight_kept_percent": 56, "on_the_dopant_percent": 12.0, "split_in_the_minority_spin_between": [{"shift_eV": -0.207, "weight_percent": 56}, {"shift_eV": 0.012, "weight_percent": 31}, {"shift_eV": 0.841, "weight_percent": 8}], "minority_spin_over_majority_eV": 0.067}, "valence_edge": {"shift_eV": 0.036, "weight_kept_percent": 82, "on_the_dopant_percent": 0.1, "split_in_the_majority_spin_between": [{"shift_eV": -0.429, "weight_percent": 9}, {"shift_eV": 0.035, "weight_percent": 82}], "minority_spin_over_majority_eV": 0.004}, "gap_between_the_cell's_filled_and_empty_bands_at_the_k_points_run_eV": 1.868, "impurity_bands_in_the_gap": [{"spin": "majority", "mean_eV": 0.87, "range_eV": [0.76, 0.94], "filled_percent": 100, "on_the_dopant_percent": 1, "on_its_neighbours_percent": 69, "can_hold_electrons": 1}, {"spin": "minority", "mean_eV": 0.91, "range_eV": [0.83, 0.97], "filled_percent": 100, "on_the_dopant_percent": 0, "on_its_neighbours_percent": 69, "can_hold_electrons": 1}, {"spin": "majority", "mean_eV": 2.65, "range_eV": [2.57, 2.7], "filled_percent": 100, "on_the_dopant_percent": 49, "on_its_neighbours_percent": 25, "can_hold_electrons": 1}], "dopant's_own_levels": [{"shell": "p", "lies": "in the gap", "spin": "majority", "mean_eV": 2.65, "range_eV": [2.57, 2.69], "filled_percent": 100, "on_the_dopant_percent": 49}, {"shell": "p", "lies": "in the conduction band", "spin": "minority", "mean_eV": 4.86, "range_eV": [4.78, 4.93], "filled_percent": 0, "on_the_dopant_percent": 44}], "energies_looked_at_eV": [-1.2, 7.3], "notes": ["The cell's own gap is narrower than that between these edges, since other states lie between them."]}, "TASK, a meta-GGA made for band gaps": {"k_mesh": "3×3×3, through Γ", "spin": "It was started with a moment, and the array's moments are all parallel. An edge's level is the two spins' mean.", "outcome": "It gives no free carriers.", "moment_bohr_magnetons": {"cell": 1.0, "in_the_dopant's_sphere": 0.49, "in_its_neighbours'": -0.01}, "undoped_gap_eV": 5.876, "gap_change_eV": -0.312, "conduction_edge": {"shift_eV": -0.255, "weight_kept_percent": 62, "on_the_dopant_percent": 10.0, "split_in_the_majority_spin_between": [{"shift_eV": -0.384, "weight_percent": 62}, {"shift_eV": 0.538, "weight_percent": 33}], "minority_spin_over_majority_eV": 0.258}, "valence_edge": {"shift_eV": 0.058, "weight_kept_percent": 79, "on_the_dopant_percent": 0.1, "split_in_the_minority_spin_between": [{"shift_eV": -0.388, "weight_percent": 13}, {"shift_eV": 0.061, "weight_percent": 79}], "minority_spin_over_majority_eV": 0.004}, "gap_between_the_cell's_filled_and_empty_bands_at_the_k_points_run_eV": 2.28, "impurity_bands_in_the_gap": [{"spin": "majority", "mean_eV": 0.92, "range_eV": [0.82, 0.99], "filled_percent": 100, "on_the_dopant_percent": 0, "on_its_neighbours_percent": 70, "can_hold_electrons": 1}, {"spin": "minority", "mean_eV": 0.96, "range_eV": [0.88, 1.02], "filled_percent": 100, "on_the_dopant_percent": 0, "on_its_neighbours_percent": 70, "can_hold_electrons": 1}, {"spin": "majority", "mean_eV": 2.99, "range_eV": [2.93, 3.05], "filled_percent": 100, "on_the_dopant_percent": 51, "on_its_neighbours_percent": 26, "can_hold_electrons": 1}, {"spin": "minority", "mean_eV": 5.44, "range_eV": [5.33, 5.5], "filled_percent": 0, "on_the_dopant_percent": 49, "on_its_neighbours_percent": 13, "can_hold_electrons": 1}], "dopant's_own_levels": [{"shell": "p", "lies": "in the gap", "spin": "majority", "mean_eV": 2.99, "range_eV": [2.93, 3.03], "filled_percent": 100, "on_the_dopant_percent": 51}, {"shell": "p", "lies": "in the gap", "spin": "minority", "mean_eV": 5.44, "range_eV": [5.33, 5.5], "filled_percent": 0, "on_the_dopant_percent": 49}], "energies_looked_at_eV": [-1.2, 8.4], "notes": ["The cell's own gap is narrower than that between these edges, since other states lie between them."]}, "LAK, a meta-GGA made for gaps and bonding": {"k_mesh": "3×3×3, through Γ", "spin": "It was started with a moment, and the array's moments are all parallel. An edge's level is the two spins' mean.", "outcome": "It gives no free carriers.", "moment_bohr_magnetons": {"cell": 1.0, "in_the_dopant's_sphere": 0.47, "in_its_neighbours'": 0.01}, "undoped_gap_eV": 5.365, "conduction_edge": {"note": "It isn't well defined, since the dopant spreads its weight over levels that lie well apart.", "split_in_the_minority_spin_between": [{"shift_eV": -0.303, "weight_percent": 31}, {"shift_eV": -0.07, "weight_percent": 54}, {"shift_eV": 0.806, "weight_percent": 10}]}, "valence_edge": {"shift_eV": 0.048, "weight_kept_percent": 80, "on_the_dopant_percent": 0.1, "split_in_the_minority_spin_between": [{"shift_eV": -0.385, "weight_percent": 12}, {"shift_eV": 0.051, "weight_percent": 79}], "minority_spin_over_majority_eV": 0.004}, "gap_between_the_cell's_filled_and_empty_bands_at_the_k_points_run_eV": 2.171, "impurity_bands_in_the_gap": [{"spin": "majority", "mean_eV": 0.97, "range_eV": [0.86, 1.05], "filled_percent": 100, "on_the_dopant_percent": 1, "on_its_neighbours_percent": 70, "can_hold_electrons": 1}, {"spin": "minority", "mean_eV": 1.0, "range_eV": [0.92, 1.06], "filled_percent": 100, "on_the_dopant_percent": 0, "on_its_neighbours_percent": 71, "can_hold_electrons": 1}, {"spin": "majority", "mean_eV": 2.75, "range_eV": [2.67, 2.8], "filled_percent": 100, "on_the_dopant_percent": 50, "on_its_neighbours_percent": 25, "can_hold_electrons": 1}, {"spin": "minority", "mean_eV": 5.16, "range_eV": [5.01, 5.23], "filled_percent": 0, "on_the_dopant_percent": 47, "on_its_neighbours_percent": 11, "can_hold_electrons": 1}], "dopant's_own_levels": [{"shell": "p", "lies": "in the gap", "spin": "majority", "mean_eV": 2.75, "range_eV": [2.67, 2.79], "filled_percent": 100, "on_the_dopant_percent": 50}, {"shell": "p", "lies": "in the gap", "spin": "minority", "mean_eV": 5.16, "range_eV": [5.01, 5.23], "filled_percent": 0, "on_the_dopant_percent": 47}], "energies_looked_at_eV": [-1.2, 7.8]}, "agreement": "The methods agree on the number of free carriers. At the undoped lattice the gap narrows in r²SCAN and TASK."}, "run_times": ["PBEsol relaxation of a doped cell in VASP, 6 runs (72 atoms): 280 to 570 s each on 8 vCPUs (AMD EPYC).", "r²SCAN relaxation of a doped cell in VASP, 4 runs (72 atoms): 825 to 1,848 s each on 32 vCPUs (AMD EPYC, Intel Xeon).", "r²SCAN bands of the doped cell in VASP (72 atoms): 520 s on 32 vCPUs (AMD EPYC).", "r²SCAN bands of the undoped cell in VASP (72 atoms): 292 s on 32 vCPUs (Intel Xeon).", "TASK bands of the doped cell in VASP (72 atoms): 615 s on 32 vCPUs (Intel Xeon).", "TASK bands of the undoped cell in VASP (72 atoms): 368 s on 32 vCPUs (Intel Xeon).", "LAK bands of the doped cell in VASP (72 atoms): 589 s on 32 vCPUs (Intel Xeon).", "LAK bands of the undoped cell in VASP (72 atoms): 256 s on 32 vCPUs (AMD EPYC).", "HSE06 bands of the doped cell in VASP (72 atoms): 3,516 s on 32 vCPUs (AMD EPYC).", "HSE06 bands of the undoped cell in VASP (72 atoms): 1,860 s on 32 vCPUs (AMD EPYC).", "r²SCAN stress of the doped cell in VASP (72 atoms): 889 s on 16 vCPUs (Intel Xeon).", "r²SCAN stress of the undoped cell in VASP (72 atoms): 214 s on 16 vCPUs (AMD EPYC)."]}